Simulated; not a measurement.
{"formula": "Na4P2Se6", "space_group": "Cmce", "property": "effective masses", "method": {"name": "r²SCAN+rVV10 without spin–orbit coupling or phonons, as the bare bands' conductivity masses, averaged over each edge's carriers at 300 K", "program": "The DFT code and BoltzTraP2 26.3.1", "known_error": "In our tests against HSE06 with spin–orbit coupling, r²SCAN's mean masses were 8% off for the electrons of 12 semiconductors and 13% off for the holes of nine, which were mostly too light."}, "notes": ["A carrier's mass is the harmonic mean over directions.", "The distance to the next band is the least at one k-point, among the states within 0.1 eV of the edge.", "Coordinates of k are in the reciprocal axes of the conventional cell.", "The remaining notes are on the crystal's structure and ground state.", "The gap in r²SCAN+rVV10 is typically 20 to 30% too narrow, by our tests."], "caution": "Some of these results are doubtful; see the notes after them.", "structure": {"cell": {"a": 11.705, "b": 13.168, "c": 7.952}, "sites": [["Na", "8e", 0.25, 0.0277, 0.25], ["Na", "8f", 0, 0.1849, 0.6541], ["P", "8f", 0, 0.0792, 0.0528], ["Se", "8f", 0, 0.0548, 0.3255], ["Se", "16g", 0.1549, 0.1551, 0.964]], "relaxed_in": "r²SCAN+rVV10", "starting_structure": "a calculated one from the Materials Project"}, "values": {"electron_mass_mₑ": 0.45, "electron_masses_by_direction_mₑ": {"along a": 0.41, "along b": 0.46, "along c": 0.48}, "electron_density_of_states_mass_mₑ": 0.67, "effective_density_of_conduction_states_at_300_K_per_cm3": 1.4e+19, "conduction_bottom_at": "near k = (0, 1, 0.33)", "distance_to_the_next_conduction_band_eV": 0.04, "hole_mass_mₑ": 2.2, "hole_masses_by_direction_mₑ": {"along c": 1.7, "along a": 2.1, "along b": 3.6}, "hole_density_of_states_mass_mₑ": 3.1, "effective_density_of_valence_states_at_300_K_per_cm3": 1.4e+20, "valence_top_at": "Γ", "distance_to_the_next_valence_band_eV": 0.01}, "ground_state": {"method": "r²SCAN+rVV10", "program": "dft", "energy_above_hull_meV_per_atom": 0, "magnetic_order": "none"}, "notes_on_the_results": {"notes": ["HSE06 puts the valence top at zone-boundary point k = (0, 1, 0), so the holes' masses may differ from these."]}, "run_times": {"this_property": ["r²SCAN+rVV10 single point with band energies, 6 runs (24 atoms, 3×3×3 k-mesh): from 12 s (bands at 24 k-points) to 51 s (bands at 320 k-points) on 16 vCPUs (AMD EPYC), summing to 3.9 min.", "BoltzTraP2, band interpolation and Boltzmann transport (24 atoms, 9 bands, 493 irreducible k-points): 12 s on 4 vCPUs (AMD EPYC).", "Together these used 63 vCPU-minutes."]}}